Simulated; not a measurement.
{"formula": "AgSi2BO6", "space_group": "C2/c", "property": "effective masses", "method": {"name": "r²SCAN without spin–orbit coupling or phonons, as the bare bands' conductivity masses, averaged over each edge's carriers at 300 K", "program": "The DFT code and BoltzTraP2 26.3.1", "known_error": "We have no test on bands as narrow as its holes', whose masses depend strongly on the functional, and whose real carriers often hop as small polarons, while in our tests the electrons' masses of 12 semiconductors were 8% off HSE06's."}, "notes": ["A carrier's mass is the harmonic mean over directions.", "The distance to the next band is the least at one k-point, among the states within 0.1 eV of the edge.", "Coordinates of k are in the reciprocal axes of the conventional cell.", "The remaining notes are on the crystal's structure and ground state.", "r²SCAN puts Cu's and Ag's filled d levels too high, so such a compound's gap is typically 0.8 to 1.5 eV too narrow, and can close."], "structure": {"cell": {"a": 9.721, "b": 10.216, "c": 5.421, "beta": 119.3}, "sites": [["Ag", "4e", 0, 0.1242, 0.25], ["Si", "8f", 0.204, 0.4157, 0.1004], ["B", "4e", 0, 0.7824, 0.25], ["O", "8f", 0.0841, 0.2939, 0.0065], ["O", "8f", 0.1122, 0.1304, 0.7161], ["O", "8f", 0.1766, 0.4944, 0.8195]], "relaxed_in": "r²SCAN", "starting_structure": "a calculated one from the Alexandria database"}, "values": {"electron_mass_mₑ": 0.62, "electron_masses_by_direction_mₑ": {"at 5° from the normal to the ab plane": 0.51, "along b": 0.67, "at 5° from a": 0.72}, "electron_density_of_states_mass_mₑ": 0.62, "effective_density_of_conduction_states_at_300_K_per_cm3": 1.2e+19, "conduction_bottom_at": "Γ", "distance_to_the_next_conduction_band_eV": 2.28, "hole_mass_mₑ": 4.1, "hole_masses_by_direction_mₑ": {"at 9° from the normal to the ab plane": 2.3, "along b": 5.6, "at 9° from a": 8.5}, "hole_density_of_states_mass_mₑ": 4.1, "effective_density_of_valence_states_at_300_K_per_cm3": 2.1e+20, "valence_top_at": "zone-boundary point k = (0, 1, 0)", "distance_to_the_next_valence_band_eV": 0.19}, "ground_state": {"method": "r²SCAN", "program": "dft", "energy_above_hull_meV_per_atom": 37, "magnetic_order": "none"}, "run_times": {"this_property": ["r²SCAN single point with band energies, 5 runs (20 atoms, 45 k-points): from 8 s (bands at 72 k-points) to 15 s (bands at 320 k-points) on 16 vCPUs (AMD EPYC), summing to 64 s.", "BoltzTraP2, band interpolation and Boltzmann transport (20 atoms, 3 bands, 459 irreducible k-points): 6 s on 4 vCPUs (AMD EPYC).", "Together these used 17 vCPU-minutes."]}}